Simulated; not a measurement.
{"formula": "Ba2Zn3Ge5", "space_group": "Ibam", "property": "electric field gradients and quadrupole couplings", "method": {"name": "r²SCAN", "program": "dft", "known_error": "In our tests on 74 crystals, 83 quadrupole couplings of various elements lay typically 10% from the measured ones, and within 25% four times in five, though small ones can be far off."}, "notes": ["The gradients are for atoms at rest. Vzz is the tensor's principal value of largest size. A coupling is the size of eQVzz/h, for the isotope's tabulated quadrupole moment Q (Stone, IAEA, INDC(NDS)-0833, 2021). A site's number counts its element's sites in the structure's order."], "caution": "Some of these results are doubtful; see the notes after them.", "values": {"sites": {"Ba": {"Vzz_1e21_V_per_m2": 3.0, "asymmetry": 0.52, "isotope": "137Ba", "quadrupole_coupling_size_MHz": 17.1, "highest_NQR_line_MHz": 8.95}, "Zn1": {"Vzz_1e21_V_per_m2": -2.39, "asymmetry": 0.33, "Vzz_axis": "along a", "isotope": "67Zn", "quadrupole_coupling_size_MHz": 7.05, "highest_NQR_line_MHz": 2.07}, "Zn2": {"Vzz_1e21_V_per_m2": -0.8, "asymmetry": 0.21, "Vzz_axis": "at 49° to its shortest bond (to Ge)", "isotope": "67Zn", "quadrupole_coupling_size_MHz": 2.35, "highest_NQR_line_MHz": 0.699}, "Ge1": {"Vzz_1e21_V_per_m2": -12.0, "asymmetry": 0.41, "isotope": "73Ge", "quadrupole_coupling_size_MHz": 56.7, "highest_NQR_line_MHz": 9.31}, "Ge2": {"Vzz_1e21_V_per_m2": -12.0, "asymmetry": 0.05, "isotope": "73Ge", "quadrupole_coupling_size_MHz": 57.0, "highest_NQR_line_MHz": 9.5}, "Ge3": {"Vzz_1e21_V_per_m2": -5.89, "asymmetry": 0.35, "isotope": "73Ge", "quadrupole_coupling_size_MHz": 27.9, "highest_NQR_line_MHz": 4.6}}}, "structure": {"cell": {"a": 10.386, "b": 13.092, "c": 6.519}, "sites": [["Ba", "8j", 0.2483, 0.3746, 0], ["Zn", "4a", 0, 0, 0.25], ["Zn", "8j", 0.12, 0.6262, 0], ["Ge", "4b", 0.5, 0, 0.25], ["Ge", "8g", 0, 0.2442, 0.25], ["Ge", "8j", 0.1302, 0.1181, 0]], "relaxed_in": "r²SCAN", "starting_structure": "a calculated one from the Alexandria database"}, "ground_state": {"method": "r²SCAN", "program": "dft", "energy_above_hull_meV_per_atom": 50, "magnetic_order": "none"}, "notes_on_the_results": {"notes": ["At Zn2, a coarser mesh of k-points changes the gradient by 5%.", "At Ba, Ge1, Ge2 and Ge3, a coarser mesh of k-points may change the gradient by up to a quarter, or by 0.04 × 10²¹ V/m² where it is small.", "The remaining notes are on the crystal's structure and ground state.", "By learned potentials' estimate, a mixture with Ba₄Zn₃Ge₂₀ (structure by analogy, space group Ama2), which is large and not calculated here, lies about 4 meV per atom below the lowest calculated mixture of competing phases. That is too little for an estimate to count, so the energy above the hull may be too low. The estimate rests on a structure that a learned potential relaxed, and DFT didn't."]}, "run_times": {"this_property": ["r²SCAN single point with electric field gradients, 2 runs (20 atoms): 27 s (256 k-points) and 44 s (540 k-points) on 16 vCPUs (Intel Xeon)."]}}